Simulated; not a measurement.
{"material": "ZrO2 with Y on 6.25% of the cation sites and compensating vacancies on 1.56% of the O sites, as a (001) film at +3% biaxial strain", "series": ["Fluorite oxides with 2 Y on cation sites and 1 anion vacancy, in a cell of 32 formula units, as a (001) film at +3% strain: the host changes", "ZrO2 with 2 X on cation sites and 1 anion vacancy, in a cell of 32 formula units, as a (001) film at +3% strain: the element X changes", "ZrO2 with 2 Y on cation sites and 1 anion vacancy, in a cell of 32 formula units, as a (001) film: the strain changes"], "method": "Plane-wave PAW DFT in our DFT code, with static nuclei, in a neutral periodic cell of 32 formula units, Zr30Y2O63. Structures were searched with the learned potential PET-MAD, which also proposed the steps, and relaxed on r²SCAN+rVV10's forces at the k-point (¼, ¼, ¼). Values in r²SCAN, PBEsol and LDA are each relaxed again in that functional, on its own lattice, and HSE06's are single points on the r²SCAN+rVV10 structures. Energies, gaps and charges are taken on four k-points that include Γ, after a search for lower electronic states, which also tries spin in the main method, and in the others if the gap is narrow. A gap is between the last filled and the first empty level there, a defect's included. The smooth cutoff is centred at 570 eV, or 510 eV in HSE06. The film is a bulk cell with no surfaces, whose plane is held at this strain from the same composition's stress-free polar phase (positive is tensile). It can stretch and shear out of that plane. The polar phase's long axis is a, its polar and spacer layers alternate along b, and its polar axis is c. Space groups are those of the pure oxides. Each phase was tested for a plateau by relaxing its atoms further, towards 0.001 eV/Å, and then its cell if they moved, and any fall of over 0.5 meV per formula unit was kept. The cations are in one fixed quasi-random arrangement. Coordinations are Hoppe's effective ones, with their weighted bond lengths. PET-MAD tried each compensating vacancy or guest anion on each site in turn, separately in each stress-free phase. The search for the tetragonal phase leans against forms in which Hf and Zr lose their eighth bond, and of two searches for a sevenfold phase, one that keeps it whole is preferred to one that half collapses. Each rival phase is clamped to the same plane, in the lowest of the orientations that fit it best. The polar phase has the film's named orientation, and is listed again in its own lowest one, which is the fair match for its rivals. Lattices are in the first one's axes. The orientations that are tried follow the pure phase's shape and symmetry, so with dopants or vacancies an untried one can lie lower. The other methods keep the main one's orientations, which needn't be their lowest, as the functionals differ in how far they favour a denser one. A phase that wasn't found may last in an orientation that fits less well. Two cells' levels are lined up by the mean electrostatic potential at their O atoms. There is no vibrational, surface or interface energy.", "known_errors": ["The checks against measurements give mean differences, for r²SCAN+rVV10 unless another method is named. Our marks were set beforehand. A value's is in brackets, and changes between compositions or stresses have to be within 50% of their size, with 80% going the right way.", "The polar phase's lattice constants, against measured ones of HfO2 with Ce, Y or Zr and of ZrO2: 0.6% off on 16 values (mark 1%). This met our marks.", "The HSE06 gap, against a film of Hf0.5Zr0.5O2: 6% too high on 1 value (mark 10%). This met our marks.", "The tetragonal phase's energy over the monoclinic's at 0 K, against the heats of that change in hot HfO2 and ZrO2: 28% too high on 2 values (mark 30%); the change is 98% off. This missed our marks.", "Whether the dopants with which one lab found a high remanent polarisation (Y, La, Sr, Ba, Nd, Sm and Er) favour polar over monoclinic HfO2, at 6.25%, more than those with a low one (Al, Ga, In, Mg, Co and Ni): 42 of 42 pairs go the right way. This met our marks. The order within either group wasn't tested.", "Which way HfO2's phases move with more Y, Sr, Ba, Mg or Ce, against experiment: 5 of 6 go the right way. This met our marks. The wrong one is Mg's.", "Other dopants weren't checked, nor the effects of vacancies or strain.", "VASP's r²SCAN+rVV10 differs by 6% on 23 energies (of 36 meV per formula unit on average).", "In undoped crystals, on 33 energies (of 47 meV per formula unit on average), the differences from the RPA are 6% for r²SCAN+rVV10, 33% for r²SCAN, 13% for PBEsol, 35% for LDA and 50% for HSE06.", "A doped cell's stress-free phases are searched twice, the second time harder. So a lower form may remain.", "Another quasi-random arrangement of the dopants changed 84 energies between phases by 24% on average, and 28 meV per formula unit at most."], "doubts": ["Some of these results are doubtful; see the notes after them."], "energy_over_the_polar_phase_meV_per_formula_unit": {"monoclinic (P2₁/c)": {"r²SCAN+rVV10": -87.8, "PBEsol": -104.8, "LDA": -95.8, "HSE06": -119.1, "methods_agree_on_the_sign": "yes among these, but the polar phase isn't kept in r²SCAN"}, "antipolar orthorhombic (Pbca)": {"r²SCAN+rVV10": -22.6, "PBEsol": -20.6, "LDA": -27.4, "HSE06": -8.7, "methods_agree_on_the_sign": "yes among these, but the polar phase isn't kept in r²SCAN"}, "best-oriented polar": {"r²SCAN+rVV10": -23.7, "PBEsol": -22.0, "LDA": -22.3, "HSE06": -24.5, "methods_agree_on_the_sign": "yes among these, but the polar phase isn't kept in r²SCAN"}}, "lowest_of_these": {"r²SCAN+rVV10": "monoclinic", "PBEsol": "monoclinic", "LDA": "monoclinic", "HSE06": "monoclinic"}, "changes": {"from": "ZrO2 with Y on 6.25% of the cation sites and compensating vacancies on 1.56% of the O sites, as a (001) film at 0% biaxial strain", "the monoclinic (P2₁/c) phase's energy over that of the polar phase in the film's named orientation, in meV per formula unit": {"r²SCAN+rVV10": -69.7, "PBEsol": -69.2, "LDA": -73.4, "HSE06": -75.2, "methods_agree_on_the_sign": "yes among these, but the polar phase isn't kept in r²SCAN"}, "the antipolar orthorhombic (Pbca) phase's energy over that of the polar phase in the film's named orientation, in meV per formula unit": {"r²SCAN+rVV10": -15.4, "PBEsol": -15.5, "LDA": -20.0, "HSE06": -7.8, "methods_agree_on_the_sign": "yes among these, but the polar phase isn't kept in r²SCAN"}, "the best-oriented polar phase's energy over that of the polar phase in the film's named orientation, in meV per formula unit": {"r²SCAN+rVV10": -23.7, "PBEsol": -22.0, "LDA": -22.3, "HSE06": -24.5, "methods_agree_on_the_sign": "yes among these, but the polar phase isn't kept in r²SCAN"}, "the polar phase's gap, in eV": {"r²SCAN+rVV10": 0.01, "PBEsol": 0.02, "LDA": -0.03, "HSE06": 0.0, "methods_agree_on_the_sign": "too close to tell among these, but the polar phase isn't kept in r²SCAN"}, "the polar phase's last filled and first empty levels, in eV": {"HSE06": [-0.06, -0.05]}}, "phases": {"polar orthorhombic (Pca2₁)": {"search": "PET-MAD relaxed 17 starts, of which 17 kept this phase, and r²SCAN+rVV10 refined 1.", "r²SCAN+rVV10": {"a_b_c_A": [5.439, 5.229, 5.027], "angles_deg": [89.8, 90.2, 90.0], "volume_per_cation_site_A3": 35.74, "by_element": {"Y": {"coordination": 6.3, "bond_A": 2.286, "bader_charge_e": 2.25}, "Zr": {"coordination": 6.3, "bond_A": 2.152, "bader_charge_e": 2.69}, "O": {"coordination": 3.2, "bond_A": 2.159, "bader_charge_e": -1.35}}, "mean_anion_shifts_from_fluorite_A": {"tetragonal_along_a": 0.39, "polar_along_c": 0.227, "antipolar_along_c": 0.242}, "mean_stress_in_the_plane_GPa": 10.5, "rms_shift_from_the_pure_phase_A": 0.13}, "PBEsol": {"a_b_c_A": [5.423, 5.218, 5.012], "angles_deg": [89.7, 90.2, 90.0]}, "LDA": {"a_b_c_A": [5.377, 5.183, 4.962], "angles_deg": [89.7, 90.0, 90.0]}, "gap_eV": {"r²SCAN+rVV10": 3.74, "PBEsol": 3.36, "LDA": 3.29, "HSE06": 4.84}, "lowest_sites_found": [{"what": "anion vacancy", "bonded_sites": ["Y", "Zr", "Zr"], "nearest_dopant_A": 2.1}]}, "monoclinic (P2₁/c)": {"search": "PET-MAD relaxed 18 starts, of which 18 kept this phase, and r²SCAN+rVV10 refined 2.", "r²SCAN+rVV10": {"a_b_c_A": [5.439, 5.229, 5.141], "angles_deg": [90.2, 99.4, 90.0], "volume_per_cation_site_A3": 36.06, "by_element": {"Y": {"coordination": 6.7, "bond_A": 2.279, "bader_charge_e": 2.25}, "Zr": {"coordination": 6.5, "bond_A": 2.143, "bader_charge_e": 2.68}, "O": {"coordination": 3.4, "bond_A": 2.151, "bader_charge_e": -1.35}}, "mean_stress_in_the_plane_GPa": 3.7}, "r²SCAN": {"a_b_c_A": [5.454, 5.24, 5.154], "angles_deg": [90.2, 99.5, 90.0]}, "PBEsol": {"a_b_c_A": [5.423, 5.218, 5.133], "angles_deg": [90.2, 99.8, 90.0]}, "LDA": {"a_b_c_A": [5.377, 5.183, 5.094], "angles_deg": [90.2, 99.8, 90.0]}, "gap_eV": {"r²SCAN+rVV10": 4.04, "r²SCAN": 4.12, "PBEsol": 3.63, "LDA": 3.56, "HSE06": 5.14}, "last_filled_and_first_empty_levels'_shifts_from_the_polar_phase_eV": {"HSE06": [0.03, 0.33]}, "lowest_sites_found": [{"what": "anion vacancy", "bonded_sites": ["Zr", "Zr", "Zr"], "nearest_dopant_A": 3.6}]}, "antipolar orthorhombic (Pbca)": {"search": "PET-MAD relaxed 17 starts, of which 17 kept this phase, and r²SCAN+rVV10 refined 1.", "r²SCAN+rVV10": {"a_b_c_A": [5.439, 5.229, 4.927], "angles_deg": [90.0, 90.3, 90.0], "volume_per_cation_site_A3": 35.03, "by_element": {"Y": {"coordination": 6.4, "bond_A": 2.282, "bader_charge_e": 2.24}, "Zr": {"coordination": 6.7, "bond_A": 2.166, "bader_charge_e": 2.68}, "O": {"coordination": 3.4, "bond_A": 2.168, "bader_charge_e": -1.35}}, "mean_stress_in_the_plane_GPa": 9.8}, "r²SCAN": {"a_b_c_A": [5.454, 5.24, 4.944], "angles_deg": [90.0, 90.3, 90.0]}, "PBEsol": {"a_b_c_A": [5.423, 5.218, 4.916], "angles_deg": [90.0, 90.3, 90.0]}, "LDA": {"a_b_c_A": [5.377, 5.183, 4.876], "angles_deg": [90.0, 90.3, 90.0]}, "gap_eV": {"r²SCAN+rVV10": 3.85, "r²SCAN": 4.0, "PBEsol": 3.43, "LDA": 3.36, "HSE06": 4.96}, "last_filled_and_first_empty_levels'_shifts_from_the_polar_phase_eV": {"HSE06": [-0.02, 0.09]}, "lowest_sites_found": [{"what": "anion vacancy", "bonded_sites": ["Y", "Zr", "Zr"], "nearest_dopant_A": 2.0}]}, "tetragonal (P4₂/nmc)": {"search": "PET-MAD relaxed 1 start, of which 0 kept this phase, and r²SCAN+rVV10 refined 1.", "not_found": "In r²SCAN+rVV10 it distorted past our own limits for counting it as that phase. It ended 0.50 Å rms from the pure tetragonal phase, with 0 atoms over 0.7 Å from its sites, and 17% of the way to the antipolar phase. That end lies at -22.6 meV per formula unit from the polar phase."}, "best-oriented polar": {"search": "PET-MAD relaxed 18 starts, of which 18 kept this phase, and r²SCAN+rVV10 refined 1.", "r²SCAN+rVV10": {"a_b_c_A": [5.439, 5.229, 4.986], "angles_deg": [89.7, 90.2, 90.0], "volume_per_cation_site_A3": 35.45, "by_element": {"Y": {"coordination": 6.3, "bond_A": 2.28, "bader_charge_e": 2.25}, "Zr": {"coordination": 6.4, "bond_A": 2.151, "bader_charge_e": 2.69}, "O": {"coordination": 3.2, "bond_A": 2.156, "bader_charge_e": -1.35}}, "mean_stress_in_the_plane_GPa": 8.2}, "r²SCAN": {"a_b_c_A": [5.454, 5.24, 5.006], "angles_deg": [89.6, 90.2, 90.0]}, "PBEsol": {"a_b_c_A": [5.423, 5.218, 4.972], "angles_deg": [89.6, 90.2, 90.0]}, "LDA": {"a_b_c_A": [5.377, 5.183, 4.927], "angles_deg": [89.6, 90.2, 90.0]}, "gap_eV": {"r²SCAN+rVV10": 3.8, "r²SCAN": 3.9, "PBEsol": 3.42, "LDA": 3.36, "HSE06": 4.91}, "last_filled_and_first_empty_levels'_shifts_from_the_polar_phase_eV": {"HSE06": [-0.02, 0.04]}}, "non-polar orthorhombic (Pbcn)": {"not_found": "It wasn't found without stress, so it wasn't tried as a film."}}, "r²SCAN+rVV10_structure_of_the_polar_phase": {"cell_A": [[10.878, 0.0, 0.0], [0.0, 10.457, 0.0], [-0.033, 0.044, 10.055]], "fractional_positions": {"Y": "0.0111 0.0049 0.0019; 0.2329 0.5155 0.2580", "Zr": "0.0129 0.0075 0.4992; 0.9829 0.2475 0.2518; 0.9822 0.2456 0.7518; 0.0137 0.5072 0.0006; 0.0152 0.5051 0.5034; 0.9856 0.7432 0.2486; 0.9849 0.7413 0.7510; 0.2319 0.0059 0.2550; 0.2330 0.0016 0.7447; 0.2585 0.2297 0.9787; 0.2638 0.2416 0.4992; 0.2369 0.5055 0.7525; 0.2644 0.7446 0.0003; 0.2657 0.7453 0.5038; 0.5148 0.0080 0.0015; 0.5168 0.0039 0.5028; 0.5025 0.2383 0.2569; 0.4877 0.2447 0.7497; 0.5134 0.5085 0.9955; 0.5111 0.5106 0.4945; 0.4853 0.7466 0.2493; 0.4861 0.7441 0.7514; 0.7409 0.0056 0.2499; 0.7362 0.0061 0.7527; 0.7637 0.2454 0.0012; 0.7648 0.2436 0.5012; 0.7339 0.5105 0.2496; 0.7339 0.5068 0.7474; 0.7664 0.7409 0.9959; 0.7667 0.7446 0.5001", "O": "0.1526 0.1445 0.1248; 0.1054 0.1385 0.3718; 0.1441 0.1343 0.6184; 0.1165 0.1459 0.8659; 0.0701 0.4016 0.1710; 0.1712 0.3983 0.4335; 0.0673 0.4063 0.6808; 0.1853 0.4061 0.9325; 0.1334 0.6518 0.1211; 0.1060 0.6410 0.3783; 0.1465 0.6359 0.6247; 0.1072 0.6322 0.8711; 0.0726 0.9061 0.1896; 0.1844 0.9095 0.4316; 0.0681 0.9030 0.6736; 0.1843 0.8995 0.9161; 0.3977 0.1455 0.1156; 0.3615 0.1158 0.3685; 0.3975 0.1164 0.6193; 0.3602 0.1027 0.8678; 0.4144 0.3601 0.3946; 0.3182 0.3435 0.6715; 0.4239 0.3481 0.9208; 0.3931 0.6135 0.1236; 0.3640 0.6247 0.3801; 0.3940 0.6103 0.6272; 0.3580 0.6140 0.8744; 0.3227 0.8537 0.1694; 0.4320 0.8511 0.4219; 0.3235 0.8457 0.6727; 0.4353 0.8448 0.9248; 0.6456 0.1387 0.1281; 0.6133 0.1369 0.3801; 0.6459 0.1384 0.6282; 0.6053 0.1397 0.8776; 0.5580 0.4032 0.1655; 0.6707 0.3982 0.4150; 0.5665 0.4021 0.6645; 0.6757 0.4033 0.9177; 0.6411 0.6386 0.1221; 0.6073 0.6385 0.3714; 0.6422 0.6367 0.6202; 0.6097 0.6393 0.8711; 0.5686 0.9109 0.1765; 0.6825 0.9035 0.4227; 0.5703 0.9045 0.6743; 0.6803 0.9073 0.9263; 0.8875 0.1212 0.1306; 0.8577 0.1108 0.3788; 0.8946 0.1130 0.6257; 0.8533 0.1170 0.8728; 0.8149 0.3519 0.1720; 0.9250 0.3477 0.4235; 0.8186 0.3478 0.6712; 0.9304 0.3443 0.9252; 0.8894 0.6114 0.1230; 0.8555 0.6115 0.3731; 0.8929 0.6128 0.6233; 0.8561 0.6034 0.8727; 0.8220 0.8480 0.1687; 0.9309 0.8451 0.4241; 0.8180 0.8459 0.6730; 0.9260 0.8315 0.9194"}}, "notes_on_the_results": {"doubts": ["In r²SCAN, the polar phase relaxed to a structure nearer to the monoclinic phase. It ended 0.10 Å rms from the pure monoclinic phase, with 0 atoms over 0.7 Å from its sites, and 12% of the way to the tetragonal phase."]}, "run_times": ["one phase's search with PET-MAD, and its r²SCAN+rVV10 relaxations in our DFT code, 5 runs (95 atoms): 616 to 1,074 s each on 4 vCPUs (AMD EPYC).", "one phase's search with PET-MAD, and its r²SCAN+rVV10 relaxations in our DFT code, 5 runs (95 atoms): 674 to 1,140 s each on 8 vCPUs (AMD EPYC).", "tighter r²SCAN+rVV10 relaxations of the phases in our DFT code, 5 runs (95 atoms): 47 to 219 s each on 8 vCPUs (AMD EPYC, Intel Xeon).", "one phase's r²SCAN+rVV10 relaxations in our DFT code as a clamped film, with starts and steps from PET-MAD, 5 runs (95 atoms): 151 to 305 s each on 8 vCPUs (AMD EPYC, Intel Xeon).", "r²SCAN+rVV10 single points in our DFT code, with a search for lower electronic states and Bader charges (95 atoms): 1,503 s on 8 vCPUs (Intel Xeon).", "the phases, bands and saddle relaxed again in r²SCAN, in our DFT code, with steps from PET-MAD (95 atoms): 622 s on 8 vCPUs (Intel Xeon).", "tighter r²SCAN relaxations of the phases in our DFT code (95 atoms): 149 s on 8 vCPUs (AMD EPYC).", "r²SCAN single points in our DFT code, with a search for lower electronic states (95 atoms): 383 s on 8 vCPUs (Intel Xeon).", "the phases, bands and saddle relaxed again in PBEsol, in our DFT code, with steps from PET-MAD (95 atoms): 1,592 s on 8 vCPUs (Intel Xeon).", "tighter PBEsol relaxations of the phases in our DFT code (95 atoms): 174 s on 8 vCPUs (AMD EPYC).", "PBEsol single points in our DFT code, with a search for lower electronic states (95 atoms): 86 s on 8 vCPUs (AMD EPYC).", "the phases, bands and saddle relaxed again in LDA, in our DFT code, with steps from PET-MAD (95 atoms): 1,402 s on 8 vCPUs (Intel Xeon).", "tighter LDA relaxations of the phases in our DFT code (95 atoms): 100 s on 8 vCPUs (AMD EPYC).", "LDA single points in our DFT code, with a search for lower electronic states (95 atoms): 69 s on 8 vCPUs (AMD EPYC).", "HSE06 single points in our DFT code, with a search for lower electronic states (95 atoms): 3,642 s on 16 vCPUs (Intel Xeon).", "HSE06 single points in our DFT code, with a search for lower electronic states (95 atoms): 12 s on one H100."]}